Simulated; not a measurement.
{"formula": "SrMoO3", "space_group": "C2/m", "property": "vacancy", "of": {"defect": "Mo vacancy", "charge": 0}, "method": {"name": "r²SCAN+U (U = 2.7 eV on Mo) supercell, relaxed in a fixed cell", "program": "dft", "known_error": ""}, "notes": ["Those differ slightly, which adds to the error of any difference between the runs, and can by itself fail a check.", "Only the neutral defect was calculated, though in a crystal with a gap a charged one may cost less.", "The remaining notes are on the crystal's structure and ground state.", "The gap in r²SCAN+U may be too narrow, but a U on Mo or W can also open a gap in a crystal that is really a metal.", "r²SCAN+U can choose the wrong magnetic order, or give one to a crystal that really has none.", "With a U, an order of the d orbitals can distort a crystal far more than it really does."], "caution": "The crystal's structure or ground state is in some doubt; see the notes after the results.", "values": {"formation_energy_with_its_atom_put_in_its_element_eV": null, "element_as": null, "change_of_net_moment_muB": null}, "structure": {"cell": {"a": 7.874, "b": 8.086, "c": 5.596, "beta": 133.94}, "sites": [["Sr", "4i", 0.2489, 0, 0.4986], ["Mo", "4e", 0.25, 0.25, 0], ["O", "4g", 0, 0.2223, 0], ["O", "4h", 0, 0.2142, 0.5], ["O", "4i", 0.3062, 0, 0.0582]], "relaxed_in": "r²SCAN+U (U = 2.7 eV on Mo)", "starting_structure": "a calculated one from the Materials Project"}, "ground_state": {"method": "r²SCAN+U", "program": "dft", "energy_above_hull_meV_per_atom": 9, "magnetic_order": "antiferromagnetic"}, "notes_on_the_results": {"notes": ["Its energy isn't settled. The crystal itself has a lower form, into which the defect lets it relax. With the atom put back, the supercell of 80 atoms relaxes to 6 meV per atom under the crystal, or 0.45 eV in all. There O has moved furthest, by 0.27 Å, and to within 0.1 Å the space group is P-1. It changes the moments of atoms over 5.6 Å away by up to 0.5 μB, so the supercell has left the crystal's magnetic state. In a supercell of 80 atoms that repeats every 11.2 Å, the calculation gave 2.32 eV for the vacancy, against Mo's fitted energy. The vacancy is set against the supercell relaxed without it, which lies 0.45 eV under the undistorted crystal. A lone vacancy's energy in this crystal may be very different, so nothing here counts as a value. A learned potential (PET-OMat) finds the crystal itself ready to distort, as DFT does, so DFT started from the undistorted crystal. There was no general search for other minima, and one may be lower. Five further starting structures for DFT had a new bond or two between the vacancy's anions, or one anion moved into the empty site. Those gave no clearly lower form.", "The remaining notes are on the crystal's structure and ground state.", "The crystal's relaxation began in space group Imma with 10 atoms in the primitive cell, and didn't keep that symmetry.", "The crystal lies 9 meV per atom above another structure of this formula, one from the Materials Project in space group P-1.", "Against the structure on which the magnetic orders were first compared, the lowest one's relaxation strains the crystal by up to 1.3% and shifts atoms by up to 0.09 Å."]}, "run_times": {"this_property": ["The learned potential PET-OMat, relaxations of a supercell with a vacancy (79 atoms, 1 defect position): 95 s on 16 vCPUs (AMD EPYC).", "r²SCAN+U relaxation in a fixed cell, 14 runs (79 atoms, 2×2×2 k-mesh, spin-polarised): from 4.2 min (10 steps) to 9.1 min (13 steps) on 16 vCPUs (AMD EPYC), summing to 89 min.", "r²SCAN+U single point (20 atoms, 32 k-points, spin-polarised): 21 s on 4 vCPUs (AMD EPYC).", "r²SCAN+U single point (20 atoms, 192 k-points, spin-polarised): 18 s on 16 vCPUs (AMD EPYC).", "r²SCAN+U relaxation in a fixed cell, with its SCF unconverged (79 atoms, 2×2×2 k-mesh, spin-polarised): 8.5 min on 16 vCPUs (AMD EPYC).", "r²SCAN+U relaxation in a fixed cell (79 atoms, 2×2×2 k-mesh, spin-polarised, 26 steps): 3.2 h on 32 vCPUs (AMD EPYC).", "r²SCAN+U relaxation in a fixed cell, 9 runs (2×2×2 k-mesh, spin-polarised): from 5.2 min (79 atoms, 18 steps) to 7.6 min (79 atoms, 22 steps) on 16 vCPUs (AMD EPYC), summing to 54 min.", "r²SCAN+U single point, 4 runs (48 k-points, spin-polarised): from 4.5 min (79 atoms) to 7.8 min (80 atoms) on 16 vCPUs (AMD EPYC), summing to 22 min.", "Together these used 148 vCPU-hours.", "Its runs, timed or not, include those on the perfect crystal, but not any shared ones behind its element's energy."]}}